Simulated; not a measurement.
{"formula": "BaDyCo4O7", "space_group": "Cmc2_1", "property": "altermagnetism and spin splitting", "method": {"name": "r²SCAN+U (U = 2.3 eV on Co)", "program": "our DFT code", "known_error": "Its classing of a given order agreed with a second analysis for all 137 antiferromagnets in our tests, so it is as sure as the calculated order and structure."}, "notes": ["These values belong to the calculated collinear order, which may well not be the real one, and another order would have others.", "The class leaves out the moments of the 4f electrons that are held in the core, and so holds only while those have no order of their own.", "The remaining notes are on the crystal's structure and ground state.", "Dy is calculated as trivalent, with its 4f electrons held in the core, so their moment and levels are left out. Its PAW file is pslibrary's, regenerated with an added f projector that was set by agreement with VASP.", "In our tests on oxides, the gap in r²SCAN with a U missed measured ones by 0.5 eV on average, and was about as often too wide as too narrow.", "r²SCAN+U can choose the wrong magnetic order, or give one to a crystal that really has none.", "With a U, an order of the d orbitals can distort a crystal far more than it really does."], "structure": {"cell": {"a": 6.335, "b": 10.941, "c": 10.29}, "sites": [["Ba", "4a", 0, 0.1832, 0], ["Dy", "4a", 0, 0.1533, 0.3688], ["Co", "4a", 0, 0.3411, 0.6764], ["Co", "4a", 0, 0.4984, 0.4388], ["Co", "8b", 0.2458, 0.098, 0.6917], ["O", "4a", 0, 0.0327, 0.7812], ["O", "4a", 0, 0.3352, 0.4851], ["O", "4a", 0, 0.4923, 0.2556], ["O", "8b", 0.2299, 0.4118, 0.0014], ["O", "8b", 0.235, 0.2286, 0.2298]], "relaxed_in": "r²SCAN+U (U = 2.3 eV on Co)", "starting_structure": "a calculated one from the Materials Project"}, "values": {"is_altermagnet_without_4f_moments": false, "largest_spin_moment_within_a_sphere_without_4f_moments_μB": 2.77, "best_other_order_less_best_altermagnet_meV_per_magnetic_atom": -11}, "ground_state": {"method": "r²SCAN+U", "program": "our DFT code", "energy_above_hull_meV_per_atom": 11, "magnetic_order_without_4f_moments": "antiferromagnetic"}, "notes_on_the_results": {"notes": ["In the calculated order, spins are opposed in all of the Co1–Co2 pairs at 2.99 Å and in all of the Co1–Co3 pairs at 3.09 Å. An element's sites are numbered as they come in the structure. The real crystal's pattern can be another.", "It isn't an altermagnet, since a translation takes one spin's atoms to the other's, which makes the two spins' bands the same at every k-point. Of the orders that were searched, the best altermagnet lies 11 meV per Co higher. That compares the best order of each sort on the structure and k-points of the search's rougher runs, and so leaves out what each gains by relaxing.", "The remaining notes are on the crystal's structure and ground state.", "The crystal's relaxation began in space group P6_3mc with 26 atoms in the primitive cell, and didn't keep that symmetry."]}}